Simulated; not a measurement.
{"formula": "La3InS6", "space_group": "P2_12_12", "property": "Pockels effect", "method": {"name": "r²SCAN perturbation theory for χ⁽²⁾, the Raman tensors, the Born charges and the vibrations at Γ, in a clamped cell at 0 K and at low optical frequency", "program": "The DFT code, with our own scripts for combining those by Veithen, Gonze and Ghosez's formula", "known_error": "In our tests on three crystals whose gaps in r²SCAN are under 1.5 eV, CdSe's r was 0.9 times the measured one, GaAs's 1.4 times, and CuCl's had the wrong sign."}, "notes": ["r is in Voigt's notation, with x, y and z along a, b and c. Symmetry gives the entries that aren't listed, and all change sign in the inverted crystal.", "Each largest value is over all polarisations of the light and directions of the field. The field's sense, which isn't given, is the one that makes r positive, and its parts' signs follow that.", "A field E changes the refractive index n by −n³rE/2.", "The remaining notes are on the crystal's structure and ground state.", "The gap in r²SCAN is typically 20 to 30% too narrow, by our tests."], "values": {"largest_r_pm_per_V": 1.27, "largest_n3r_pm_per_V": 23.6, "largest_n3r_over_the_permittivity_along_the_field_pm_per_V": 1.16, "of_the_largest_r": {"light_polarised": "at θ = 90° from z and φ = 45° from x", "field": "along c", "electrons_part_pm_per_V": 0.13, "ions_part_pm_per_V": 1.14, "clamped_permittivity_along_the_field": 20.3, "vibrations_that_give_most": [{"frequency_cm-1": 42, "part_pm_per_V": 0.93, "kinetic_energy": "79% on In, 10% on La and 10% on S"}, {"frequency_cm-1": 150, "part_pm_per_V": 0.22, "kinetic_energy": "82% on S and 18% on La"}]}, "r_pm_per_V": {"r63": 1.27, "r41": 0.17, "r52": 0.12}, "electrons_parts_pm_per_V": {"r63": 0.13, "r41": 0.13, "r52": 0.14}, "ions_parts_pm_per_V": {"r63": 1.14, "r41": 0.04, "r52": -0.01}, "refractive_indices_for_light_polarised": {"along a": 2.621, "along b": 2.682, "along c": 2.615}}, "structure": {"cell": {"a": 14.012, "b": 17.003, "c": 4.09}, "sites": [["La", "4c", 0.0355, 0.2203, 0.2474], ["La", "4c", 0.1914, 0.6421, 0.2463], ["La", "4c", 0.2486, 0.3899, 0.2427], ["In", "2a", 0, 0, 0.9244], ["In", "2b", 0, 0.5, 0.7462], ["S", "4c", 0.0193, 0.3984, 0.2461], ["S", "4c", 0.103, 0.912, 0.2628], ["S", "4c", 0.1058, 0.1068, 0.7489], ["S", "4c", 0.114, 0.7432, 0.7476], ["S", "4c", 0.1767, 0.2823, 0.7447], ["S", "4c", 0.1861, 0.5168, 0.7459]], "relaxed_in": "r²SCAN", "starting_structure": "a measured one from the Crystallography Open Database"}, "ground_state": {"method": "r²SCAN", "program": "dft", "energy_above_hull_meV_per_atom": 0, "magnetic_order": "none"}, "notes_on_the_results": {"notes": ["The electrons' response keeps r²SCAN's own gap, which is about 1.4 eV on its k-mesh, though a mesh can miss the band edges. The cell is clamped, as above its acoustic resonances, so the part that a piezoelectric strain adds is left out.", "The product n³r is largest for about the same light and field as r.", "The ratio of n³r to the clamped permittivity along the field is largest for about the same light and field as r."]}, "run_times": {"this_property": ["r²SCAN DFPT Raman tensors and χ⁽²⁾ with their ground state (40 atoms, 24 k-points, 48-point k-mesh for the density and further k-points of its own for the field's response): 32 min on 16 vCPUs (Intel Xeon).", "r²SCAN DFPT Γ-point phonons, permittivity and Born charges with their ground state (40 atoms, 28 k-points, further k-points of its own for the field's response): 12 min on 16 vCPUs (AMD EPYC).", "Together these used 12 vCPU-hours."]}}